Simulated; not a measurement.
{"formula": "Au2BiSb", "space_group": "Pmmn", "property": "relaxed structure and formation energy", "method": {"name": "r²SCAN+rVV10", "program": "our DFT code"}, "notes": ["A learned potential took the relaxation's first steps, and DFT finished it. No distortion of lower symmetry was looked for, except any that an order of spins or orbitals brings, so the crystal may be unstable against one.", "The values with spin–orbit coupling rest on a further run, with no atom moved. All the others leave it out. In our tests on six compounds, our DFT code and VASP differed by 0.01 eV per atom on average in the coupling's effect on the formation energy.", "The hull is built from a list of measured and predicted phases of these elements, in the same method. Most of those were relaxed by a learned potential and then loosely by DFT, which in a few left the potential's cell as it was.", "In our tests the cohesive energies of 22 transition metals missed by 0.4 eV per atom on average, and a compound carries its elements' errors in proportion.", "Without spin–orbit coupling, which lowers free atoms of Tl, Pb, Bi and Po, the cohesive energy is too high.", "The states at the Fermi level are averaged over about 0.1 eV.", "The formation energy is relative to fcc Au, rhombohedral Bi and rhombohedral Sb.", "Our list of phases has no other structure of this formula, so none was compared."], "structure": {"origin_choice": 2, "cell": {"a": 4.481, "b": 5.564, "c": 7.772}, "sites": [["Au", "4e", 0.25, 0.5007, 0.2331], ["Bi", "2a", 0.25, 0.25, 0.5802], ["Sb", "2b", 0.25, 0.75, 0.9095]], "relaxed_in": "r²SCAN+rVV10", "before_relaxation": {"source": "a calculated one from the Alexandria database", "space_group": "Pmmn", "origin_choice": 2, "cell": {"a": 4.573, "b": 5.656, "c": 7.829}, "sites": [["Au", "4e", 0.25, 0.5002, 0.2336], ["Bi", "2a", 0.25, 0.25, 0.582], ["Sb", "2b", 0.25, 0.75, 0.9086]]}}, "values": {"formation_energy_eV_per_atom": 0.004, "energy_above_hull_meV_per_atom": 29, "cohesive_energy_eV_per_atom": 3.24, "band_gap_eV": 0.0, "states_at_fermi_level_per_eV_per_atom": 0.4, "unenhanced_sommerfeld_coefficient_mJ_per_K2_per_mol_of_atoms": 0.95, "density_g_per_cm3": 12.42, "volume_Å3_per_atom": 24.22, "magnetic_order": "none", "formation_energy_with_spin_orbit_eV_per_atom": 0.023, "band_gap_with_spin_orbit_eV": 0.0, "states_at_fermi_level_with_spin_orbit_per_eV_per_atom": 0.4, "dimensions_of_bonding": 3, "is_polar": false, "nearest_neighbours_Å": {"Au–Au": 2.77, "Au–Sb": 2.86, "Au–Bi": 3.01}, "neighbours": {"Au": "2 Au at 2.77 and 2.79 Å, 3 Sb (2 at 2.86 and 1 at 2.87 Å) and 3 Bi (2 at 3.01 and 1 at 3.04 Å)", "Bi": "6 Au (4 at 3.01 and 2 at 3.04 Å)", "Sb": "6 Au (4 at 2.86 and 2 at 2.87 Å)"}, "shortest_distances_of_other_pairs_Å": {"Bi–Sb": 3.78, "Bi–Bi": 3.78, "Sb–Sb": 3.84}, "lowest_mixture_of_other_formulas": [{"formula": "AuBiSb", "space_group": "P2_13", "share_of_atoms": 0.75, "formation_energy_eV_per_atom": -0.033, "structure_is_from": "Alexandria"}, {"formula": "Au", "share_of_atoms": 0.25}], "energy_above_that_mixture_meV_per_atom": 29}, "notes_on_the_results": {"notes": ["The relaxed crystal is itself among the listed phases, one from Alexandria.", "No lower state came from starting with parallel spins."], "on_the_method": {"known_error": "On compounds with a large volume per atom in our tests, it missed measured formation enthalpies by 0.06 eV per atom and volumes by 1.7% on average. Its competing phases and elements may have used any of our builds. Put on one zero, their energies agreed within 0.13 meV per atom in nine of ten, but about one magnetic run in fifty ended in another state."}}, "run_times": {"relaxation_and_ground_state": ["The learned potential PET-MAD, first guess at the structure, which DFT may not use (8 atoms): 11 s on 4 vCPUs (AMD EPYC).", "Our DFT code, r²SCAN+rVV10 single point, 4 runs (8 atoms): from 9 s (180 k-points, light settings) to 15 s (180 k-points, spin-polarised, light settings) on 4 vCPUs (AMD EPYC), summing to 48 s.", "Our DFT code, r²SCAN+rVV10 single point (8 atoms, 480 k-points): 10 s on 16 vCPUs (AMD EPYC).", "Our DFT code, r²SCAN+rVV10 relaxation, 2 runs (8 atoms): 10 s (200 k-points, 6 steps) and 17 s (480 k-points, 5 steps) on 16 vCPUs (AMD EPYC).", "Our DFT code, r²SCAN+rVV10 single point with band energies (8 atoms, 224 k-points, bands at 212 k-points): 10 s on 16 vCPUs (AMD EPYC).", "Our DFT code, r²SCAN+rVV10 single point with density of states (8 atoms, 108 k-points, 864-point k-mesh for the density of states): 11 s on 16 vCPUs (AMD EPYC).", "Our DFT code, r²SCAN+rVV10+SOC single point with density of states (8 atoms, 108 k-points, 864-point k-mesh for the density of states): 29 s on 16 vCPUs (AMD EPYC).", "Together these used 27 vCPU-minutes."]}}